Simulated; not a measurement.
{"formula": "K8Bi2Se", "space_group": "Immm", "property": "lattice thermal conductivity", "of": {"temperature_K": 300}, "method": {"name": "the phonons' Boltzmann equation with three-phonon, four-phonon and isotope scattering, and wave-like tunnelling between branches, on forces from r²SCAN+rVV10", "program": "The DFT code, phono3py 4.13 and FourPhonon 1.3, with our own scripts for the force constants", "known_error": "In our tests near 300 K, some in PBEsol, crystals that were too anharmonic for this method or had imaginary modes came out at 0.3 to 4 times the measured value."}, "notes": ["The crystal is taken as perfectly ordered, and any mixing of its elements on one kind of site, as in a solid solution, would usually lower the conductivity, and greatly if their masses differ widely.", "An element's sites are numbered in the order in which the structure lists them.", "Wavevectors q are in the reciprocal axes of the conventional cell.", "The vibrations are calculated without spin–orbit coupling, which can shift them with such heavy atoms.", "The remaining notes are on the crystal's structure and ground state.", "The ground state's two gaps alone don't show whether spin–orbit coupling has inverted the bands.", "Without spin–orbit coupling, the gap in r²SCAN+rVV10 of a compound of Pb, Bi or Po can be far wider than the real one, as it is in PbTe and Bi₂Te₃.", "With spin–orbit coupling a gap in r²SCAN+rVV10 is usually too narrow, unless the bands are inverted, so it needn't be nearer the real one than the gap without."], "caution": "Some of these results are doubtful; see the notes after them.", "structure": {"cell": {"a": 5.989, "b": 7.945, "c": 18.124}, "sites": [["K", "4g", 0, 0.2562, 0], ["K", "4i", 0, 0, 0.2], ["K", "8l", 0, 0.2464, 0.3592], ["Bi", "4j", 0.5, 0, 0.3242], ["Se", "2b", 0, 0.5, 0.5]], "relaxed_in": "r²SCAN+rVV10", "starting_structure": "a calculated one from the Alexandria database"}, "values": {"conductivity_W_per_m_K": null}, "ground_state": {"method": "r²SCAN+rVV10", "program": "dft", "energy_above_hull_meV_per_atom": 21, "magnetic_order": "none"}, "notes_on_the_results": {"notes": ["The conductivity isn't settled, since at 300 K the calculated widths of its phonons are on average 20.0% of their frequencies, counting none as over 100%, and we trust this perturbation theory only up to 8%. The fitted force constants give no imaginary phonon.", "The solution itself came to 0.31 W/(m K), as a mean over directions. That and the figures below may be far off, and count as no values. In our tests, crystals that were too anharmonic mostly came out at 0.4 to 0.9 times their measured conductivities, but CuI at 4 times. The force constants were fitted to the forces in 126 randomly displaced supercells, with Born charges found by perturbation theory with r²SCAN.", "By direction, the solution came to 0.35 W/(m K) along a, 0.29 along b and 0.29 along c.", "The heat capacity is 1.04 MJ/(m³ K). In displacements as large as classical thermal motion's, the cubic forces are 26% of the harmonic ones. The strongest bonds set that figure, which says little of a loosely held atom. Over all the modes, most of which carry little heat, the phonons' widths are on average 20.0% of their frequencies. Four-phonon collisions make 25% of the scattering of those that carry the heat.", "Half of the heat is carried by phonons below 24 cm⁻¹, and nine tenths below 114, in a spectrum that reaches 165. Half is carried by free paths of over 2.6 nm, in modes that hold 1.1% of the heat capacity. Half is carried by phonons that are faster than 1.4 km/s, and half by those that live longer than 1.8 ps. These medians follow whichever modes still carry the heat, so more scattering can raise them.", "By frequency, in steps of 20 cm⁻¹ from zero, the shares of the heat are 44, 21, 9, 6, 5, 6 and 6%, with 3% above 140. By branch, counted from the lowest at each wavevector, the first 6 carry 28, 17, 15, 2, 3 and 2%, and the other 27 together 32%.", "These are the 8 modes with the largest shares of the heat on this mesh of 702 wavevectors, each with its number of equivalent wavevectors, its frequency, speed and lifetime, and their joint share: branch 1 at q = (1/13, 0, 0), ×2, 6 cm⁻¹, 1.5 km/s, 100 ps, 6.3%; branch 1 at q = (0, 0, 1/3), ×2, 9 cm⁻¹, 1.4 km/s, 43 ps, 3.9%; branch 3 at q = (1/13, 0, 0), ×2, 13 cm⁻¹, 3.0 km/s, 10 ps, 2.6%; branch 3 at q = (0, 1/9, 0), ×2, 12 cm⁻¹, 2.6 km/s, 9.7 ps, 2.1%; branch 3 at q = (1/13, 0, 1/3), ×4, 19 cm⁻¹, 2.4 km/s, 5.3 ps, 2.0%; branch 1 at q = (1/13, 1/9, 0), ×4, 10 cm⁻¹, 1.5 km/s, 14 ps, 1.9%; branch 3 at q = (0, 0, 1/3), ×2, 15 cm⁻¹, 2.4 km/s, 6.4 ps, 1.6%; branch 1 at q = (1/13, 1/9, 1/3), ×8, 12 cm⁻¹, 1.5 km/s, 6.5 ps, 1.6%. The modes nearest Γ also stand for the longer waves that the mesh misses, so their shares, and those of the lowest frequencies, depend on the mesh. The four-phonon rates are sampled at random, so the lifetime and share of a mode that is scattered mostly that way can be far off.", "It would be 19% higher without four-phonon scattering, the same with one isotope of each element, and the same by relaxation times. Tunnelling between modes gives 53% of it, or 0.16 W/(m K), which is left out of the shares of the heat above. Our own correction for the longest sound waves, which phono3py's mesh samples poorly, gives 6% of the conductivity. In grains of 100 nm, whose walls scatter every phonon, it is 0.29 W/(m K), or 94% as much. That includes 0.16 W/(m K) of tunnelling, which was calculated again with the walls' scattering added to the modes' widths. Of the heat in those grains, tunnelling aside, half is carried below 29 cm⁻¹ and nine tenths below 118, and the lowest three branches carry 55%. With tunnelling, the conductivity within such a grain is 0.32 W/(m K) along a, 0.28 along b and 0.27 along c. Tunnelling isn't calculated again for the mean values without four-phonon scattering and with one isotope of each element, but is held at 0.16 W/(m K).", "By the fitted force constants, the lowest optical mode at Γ is 25 cm⁻¹, with 100% of its kinetic energy on K (57% on K3 and 36% on K2); and the lowest mode of the waves that double the cell, at the zone-boundary point q = (0, 0, 1), is 23 cm⁻¹, moving the atoms mostly along a, with 67% of its kinetic energy on Bi and 33% on K (17% on K2 and 16% on K3). Under 40 cm⁻¹ the fit can be off by tens of cm⁻¹, and can hide a weak instability. A mode can be low because its atoms are heavy, so these shares needn't show which atom is held most loosely.", "At 300 K its phonons are strongly damped. Heat then also shifts their frequencies, which is left out, and can change the value by a third or more.", "A separate calculation of its harmonic spectrum, by frozen waves, found no imaginary mode at its own wavevectors."]}, "run_times": {"this_property": ["Drawing of randomly displaced supercells: 1 s on 4 vCPUs (AMD EPYC).", "r²SCAN+rVV10 single point, 130 runs: from 6 s (44 atoms, 4 k-points) to 45 s (55 atoms, 4 k-points) on 16 vCPUs, summing to 39 min.", "r²SCAN DFPT permittivity and Born charges with their ground state (11 atoms, 96 k-points, further k-points of its own for the field's response): 1.7 min on 16 vCPUs (Intel Xeon).", "phono3py and FourPhonon, phonon Boltzmann transport with three-phonon scattering and randomly sampled four-phonon processes, after a fit of force constants to given forces (11 atoms, 702 three-phonon q-points): 5.0 min on 16 vCPUs (AMD EPYC).", "Together these used 12 vCPU-hours."]}}